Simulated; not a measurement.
{"formula": "SrCaAg2Sb2", "space_group": "P-3m1", "property": "orbital make-up of the electronic states", "method": {"name": "r²SCAN+rVV10, with Löwdin's projections of the states", "program": "our DFT code", "known_error": "In our tests on 61 crystals, our DFT code and VASP agreed within 0.05 eV on a centre and 1 point on a share nine times in ten, but another choice of orbitals often changes a share by 10 to 60% of itself, and typically moves a centre by 0.1 eV, or by 0.3 for an early metal's d and 0.7 for a metal's p."}, "notes": ["Our DFT code projects the states on free atoms' orbitals, made orthogonal by Löwdin's method, and our own script averages over energy, so counts and shares are approximate.", "A shell's centre is the mean energy of the middle 80% of its filled states, over all its element's atoms, and its marks are the means around their 10% and 90% points. Its count includes its share of the bonds, so a formally empty shell has one too.", "Energies are from the valence-band top, and states are counted down to −12 eV, or −17 for Sb 5s and Sb 5p. A shell may have gaps between its marks, so its centre is a mean and needn't be a level. Weight in a distant band can pull a mark far out, and the centre too.", "The shares of the highest filled and the lowest empty state are means over any states that are degenerate with them. Those within 0.3 eV can differ, since a flatter band nearby can outweigh that state.", "The rest of the states lies in shells that aren't named, such as most elements' outer s, or in no orbital, as between the atoms. Most metals' empty p shells aren't projected on, so their neighbours' counts and shares take in part of that weight.", "The empty d shells of Sr and Ca are projected on for the shares, and not for the counts.", "The d shells of Sr and Ca are wide enough to take in part of the neighbours' states, so their weight in the filled states can be too high.", "These states are calculated without spin–orbit coupling, which would split Sb 5p, and could mix or swap the make-up of the band edges."], "caution": "The crystal's structure or ground state is in some doubt; see the notes after the results.", "structure": {"cell": {"a": 4.729, "c": 8.226}, "sites": [["Sr", "1a", 0, 0, 0], ["Ca", "1b", 0, 0, 0.5], ["Ag", "2d", "1/3", "2/3", 0.2777], ["Sb", "2d", "1/3", "2/3", 0.7419]], "relaxed_in": "r²SCAN+rVV10", "starting_structure": "a calculated one from the Alexandria database"}, "values": {"filled_shells": {"Ag 4d": {"electrons_per_atom": 9.9, "centre_eV": -5.65, "lower_mark_eV": -6.2, "upper_mark_eV": -4.7}, "Sb 5s": {"electrons_per_atom": 1.7, "centre_eV": -10.05, "lower_mark_eV": -10.5, "upper_mark_eV": -6.4}, "Sb 5p": {"electrons_per_atom": 4.6, "centre_eV": -2.9, "lower_mark_eV": -5.8, "upper_mark_eV": -1.4}}, "shares_within_0.3_eV_of_the_valence_band_top_percent": {"Sb 5p": 74, "Ag 4d": 13, "Sr 4d": 4, "Ca 3d": 4, "the rest": 5}, "shares_within_0.3_eV_of_the_conduction_band_bottom_percent": {"Ca 3d": 33, "Sr 4d": 26, "Sb 5p": 8, "Ag 4d": 5, "Sb 5s": 3, "the rest": 26}, "shares_of_the_highest_filled_state_percent": {"Sb 5p": 82, "Ag 4d": 13, "the rest": 5}, "shares_of_the_lowest_empty_state_percent": {"Ca 3d": 32, "Sr 4d": 25, "Ag 4d": 6, "Sb 5p": 5, "Sb 5s": 3, "the rest": 29}}, "ground_state": {"method": "r²SCAN+rVV10", "program": "our DFT code", "energy_above_hull_meV_per_atom": 10, "magnetic_order": "none"}, "notes_on_the_results": {"notes": ["The remaining notes are on the crystal's structure and ground state.", "In r²SCAN+rVV10, a gap as narrow as this crystal's is often half the real one, or less."]}, "run_times": {"this_property": ["Our DFT code, r²SCAN+rVV10 single point with density of states, 2 runs (6 atoms, 405 k-points, 1,372-point k-mesh for the density of states): 12 s each on 16 vCPUs (AMD EPYC).", "Of these, the runs added for the analysis of the shells (methods run: r²SCAN+rVV10) used 3.2 vCPU-minutes.", "Of these, the runs added for the analysis of the band edges (methods run: r²SCAN+rVV10) used 3.2 vCPU-minutes.", "A calculation may also rest on runs that weren't added for it."]}}